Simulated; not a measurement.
{"formula": "Ca2Au7Sn2", "space_group": "C2/m", "property": "plasma frequency and Fermi velocity", "method": {"name": "r²SCAN", "program": "The DFT code and BoltzTraP2 26.3.1", "known_error": "In our tests on 28 metals, its plasma frequencies missed the measured ones by 13% in the median and were mostly too high, most of all in the magnets Fe and FeSn, at 1.7 and 2.6 times the measured."}, "notes": ["BoltzTraP2 interpolated the bands from 1882 irreducible k-points. The sums over the Fermi surface are at 300 K, without spin–orbit coupling. The plasma frequency is Drude's, unscreened. All electrons are taken to have one mean free path λ, which isn't calculated. Correlations that make electrons heavier are left out."], "structure": {"cell": {"a": 10.31, "b": 9.492, "c": 5.467, "beta": 117.95}, "sites": [["Ca", "4g", 0, 0.2095, 0], ["Au", "2c", 0, 0, 0.5], ["Au", "4i", 0.2524, 0, 0.0276], ["Au", "8j", 0.1646, 0.2452, 0.6579], ["Sn", "4i", 0.3441, 0, 0.5973]], "relaxed_in": "r²SCAN", "starting_structure": "a calculated one from the Alexandria database"}, "values": {"plasma_frequency_eV": 4.67, "rms_fermi_velocity_1e5_m_per_s": 6.56, "resistivity_times_mean_free_path_1e-16_ohm_m2": 16.3, "lowest_plasma_frequency_eV": 4.06, "highest_plasma_frequency_eV": 5.29, "resistivity_times_mean_free_path_along_best_axis_1e-16_ohm_m2": 13.2, "resistivity_times_mean_free_path_along_worst_axis_1e-16_ohm_m2": 20.4}, "ground_state": {"method": "r²SCAN", "program": "dft", "energy_above_hull_meV_per_atom": 44, "magnetic_order": "none"}, "notes_on_the_results": {"notes": ["The plasma frequency is 5.29 eV along b, 4.58 at 5° from the normal to the ab plane and 4.06 at 5° from a, with a root mean square of 4.67. On their own k-mesh, these sums have 0.42 states per eV and atom at the Fermi level.", "The resistivity times λ is 13.2 × 10⁻¹⁶ Ω m² along b, 16.9 at 7° from the normal to the ab plane and 20.4 at 7° from a, with a harmonic mean of 16.3."]}, "run_times": {"this_property": ["r²SCAN single point with band energies, 8 runs (11 atoms, 224 k-points): from 16 s (bands at 93 k-points) to 45 s (bands at 941 k-points) on 16 vCPUs, summing to 4.3 min.", "BoltzTraP2, band interpolation and Boltzmann transport, 4 runs (11 atoms, 5 bands): from 5 s (93 irreducible k-points) to 21 s (1,882 irreducible k-points) on 4 vCPUs (Intel Xeon), summing to 41 s.", "Together these used 72 vCPU-minutes."]}}